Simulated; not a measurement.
{"material": "amorphous Ga₀.₇Al₀.₃O₁.₅ on 4H-SiC", "family": "amorphous insulators on GaN and silicon carbide", "design": {"channel": "4H-SiC", "host": "Ga", "guest": "Al", "share": 0.3, "nitrogen": 0}, "what": "one cell of amorphous Ga₀.₇Al₀.₃O₁.₅", "formula": "Al15Ga35O75", "method": "Quenched from the melt with the learned potential PET-MAD, which also gave the vibrations, and relaxed with its cell in r²SCAN (our DFT code). The gap with vibrations is from one snapshot, so its difference from the gap at rest is noisy. A gap is at Γ. It passes over one filled level for every 20 anions, and up to as many empty ones that are spread over fewer than ten atoms. The optical permittivity is from r²SCAN in VASP.", "check_against_measurements": {"summary": "Barriers for holes were compared with 18 photoemission values from three groups, mostly of simple oxides on GaN. A change of insulator within one group's values was 0.63 eV off, against 1.03 eV for predicting no change, but among the metal oxides alone it was hardly better than predicting no change. Barriers for electrons failed the same check (1.6 eV off, no better than no change), and oxynitrides, the interface's own dipole and the other properties are unchecked.", "properties": {"barrier for holes": {"bar": "missed, with an error in a change of 0.63 eV, where 0.5 was allowed and predicting no change gives 1.03", "least_change_taken_as_resolved": "0.65 eV"}}, "failed": {"barrier for electrons": "an error in a change of 1.63 eV, against a bar of 0.50 and 1.60 for predicting no change"}}, "known_limit": "Against 12 measured cases on GaN and SiC, ten of this method's conduction edges were within about 0.8 eV, as often high as low. MgO's was about 3 eV too low, and that of an oxide of Al and Ti 1.5 eV too high. So a change in the barrier for electrons between insulators was no better than predicting none.", "caveats": ["By our own rule, a cell is partly crystallised if its cations' strongest Bragg peak is over half a perfect crystal's. Glassy ones have 0.15 to 0.4 of it, and some lie between.", "The hybrid's gaps of these glasses can miss those of real films by about 2 eV either way. Silica's is 9.9 eV against a measured 8.9 (Afanas'ev and Stesmans, 2000), and MgO's barriers on GaN are 2.3 eV for holes and 0.1 for electrons, against a measured 1.2 and 2.8 (Supardan and colleagues, 2019)."], "quench_ps": 14.4, "partly_crystallised": false, "density_g_cm3": 4.596, "optical_permittivity_zz": 3.252, "gap_ev": {"r2scan": 2.983, "hse06": 4.13, "dielectric_dependent_pbe0": 5.454, "dielectric_dependent_pbe0_with_vibrations": 5.251}, "cations": {"Al": {"anions_around": 4.6, "median_bond_angstrom": 1.805}, "Ga": {"anions_around": 4.514, "median_bond_angstrom": 1.892}}, "largest_force_left_ev_angstrom": 0.036, "structure_from_learned_potential": {"lattice_angstrom": [[11.374, 0.0, 0.0], [0.0, 11.374, 0.0], [0.0, 0.0, 11.374]], "sites_fractional": [["O", 0.1598, 0.791, 0.2532], ["O", 0.9513, 0.9108, 0.9175], ["O", 0.5846, 0.4354, 0.2569], ["O", 0.3745, 0.4336, 0.4112], ["Al", 0.5794, 0.3979, 0.8216], ["O", 0.7831, 0.4509, 0.4598], ["Ga", 0.5266, 0.0947, 0.8059], ["O", 0.6839, 0.181, 0.0902], ["Al", 0.4948, 0.7373, 0.0888], ["O", 0.3439, 0.6882, 0.4253], ["O", 0.9912, 0.6058, 0.6303], ["O", 0.7644, 0.9158, 0.2979], ["Ga", 0.1119, 0.5068, 0.6785], ["O", 0.3703, 0.3128, 0.6128], ["Ga", 0.703, 0.6333, 0.9286], ["O", 0.2858, 0.9094, 0.9147], ["Al", 0.4627, 0.4214, 0.5445], ["Al", 0.5284, 0.8019, 0.8256], ["Al", 0.8592, 0.8607, 0.0283], ["Al", 0.0115, 0.7542, 0.5513], ["Ga", 0.5454, 0.9078, 0.5943], ["Ga", 0.7472, 0.0725, 0.2069], ["Ga", 0.2946, 0.4197, 0.0204], ["Ga", 0.413, 0.0822, 0.271], ["O", 0.931, 0.826, 0.6733], ["Ga", 0.0478, 0.0899, 0.1344], ["Ga", 0.7716, 0.1244, 0.9618], ["O", 0.0865, 0.136, 0.9792], ["Al", 0.0682, 0.4651, 0.2163], ["O", 0.7099, 0.4853, 0.8591], ["O", 0.168, 0.5247, 0.3216], ["Ga", 0.5757, 0.4674, 0.0962], ["O", 0.4171, 0.5689, 0.6183], ["O", 0.9278, 0.5177, 0.9809], ["Ga", 0.3747, 0.1583, 0.5547], ["O", 0.5708, 0.0366, 0.2588], ["Ga", 0.855, 0.5853, 0.1242], ["Al", 0.2979, 0.6934, 0.582], ["O", 0.7091, 0.926, 0.6278], ["O", 0.7519, 0.6419, 0.6304], ["O", 0.4694, 0.0934, 0.9605], ["O", 0.4295, 0.2246, 0.1784], ["Ga", 0.491, 0.7025, 0.3791], ["Ga", 0.1, 0.9697, 0.9285], ["O", 0.1178, 0.935, 0.0933], ["O", 0.3441, 0.7415, 0.1007], ["O", 0.9455, 0.3852, 0.2588], ["O", 0.0725, 0.9129, 0.5269], ["O", 0.5186, 0.8535, 0.9859], ["O", 0.1139, 0.7069, 0.9896], ["O", 0.0839, 0.4371, 0.8253], ["Al", 0.0661, 0.7554, 0.1329], ["Ga", 0.196, 0.6768, 0.356], ["O", 0.4308, 0.4449, 0.8164], ["O", 0.5345, 0.2522, 0.778], ["O", 0.5673, 0.6165, 0.0239], ["O", 0.3142, 0.9447, 0.3547], ["O", 0.7459, 0.4648, 0.0915], ["O", 0.9137, 0.0953, 0.6668], ["Ga", 0.3021, 0.9583, 0.7527], ["O", 0.5814, 0.3375, 0.4766], ["Ga", 0.6929, 0.519, 0.3447], ["Ga", 0.2771, 0.7239, 0.959], ["Ga", 0.9743, 0.249, 0.6173], ["O", 0.0097, 0.6098, 0.1792], ["Ga", 0.7752, 0.7908, 0.6942], ["O", 0.4345, 0.1901, 0.3937], ["O", 0.1932, 0.2957, 0.3324], ["Al", 0.2186, 0.4152, 0.4222], ["O", 0.4023, 0.4494, 0.1344], ["O", 0.5632, 0.3521, 0.9798], ["O", 0.7131, 0.1955, 0.5775], ["O", 0.9313, 0.8249, 0.1651], ["O", 0.2654, 0.554, 0.926], ["O", 0.3129, 0.86, 0.6136], ["O", 0.9924, 0.2089, 0.4525], ["Ga", 0.2285, 0.9398, 0.4923], ["O", 0.7782, 0.9889, 0.0573], ["Ga", 0.531, 0.2118, 0.0549], ["Ga", 0.8915, 0.2505, 0.3228], ["Ga", 0.8534, 0.778, 0.3033], ["Ga", 0.5901, 0.612, 0.6136], ["O", 0.5397, 0.7571, 0.6654], ["O", 0.8608, 0.3703, 0.6421], ["O", 0.5827, 0.5903, 0.4473], ["Al", 0.2212, 0.9366, 0.2238], ["Ga", 0.0116, 0.9695, 0.6685], ["O", 0.7707, 0.6362, 0.2615], ["Al", 0.7109, 0.3526, 0.571], ["O", 0.5178, 0.0657, 0.5532], ["O", 0.1419, 0.4184, 0.5521], ["Al", 0.4042, 0.9597, 0.0085], ["O", 0.1372, 0.0697, 0.2714], ["O", 0.227, 0.6218, 0.7075], ["O", 0.6845, 0.7638, 0.8324], ["Al", 0.3534, 0.5719, 0.7852], ["Ga", 0.7557, 0.0754, 0.6733], ["O", 0.918, 0.7276, 0.4351], ["Ga", 0.6086, 0.8917, 0.3074], ["O", 0.2705, 0.2959, 0.9082], ["O", 0.1398, 0.4304, 0.0795], ["Ga", 0.605, 0.1762, 0.4437], ["O", 0.7387, 0.182, 0.3394], ["O", 0.2252, 0.1058, 0.5085], ["Ga", 0.1071, 0.2672, 0.868], ["O", 0.137, 0.975, 0.768], ["Ga", 0.4342, 0.3577, 0.2785], ["O", 0.6931, 0.0762, 0.8243], ["O", 0.4854, 0.941, 0.763], ["O", 0.803, 0.7127, 0.0248], ["Ga", 0.819, 0.3989, 0.9588], ["O", 0.3464, 0.9947, 0.1458], ["O", 0.4021, 0.7091, 0.8428], ["Ga", 0.8635, 0.5309, 0.5787], ["Al", 0.136, 0.1702, 0.3936], ["O", 0.6066, 0.446, 0.6591], ["O", 0.5489, 0.8403, 0.4458], ["O", 0.9099, 0.1349, 0.2014], ["Ga", 0.3677, 0.287, 0.7755], ["O", 0.0968, 0.2277, 0.7161], ["O", 0.8604, 0.252, 0.9182], ["O", 0.1555, 0.7072, 0.5091], ["O", 0.5444, 0.7574, 0.2348], ["O", 0.3546, 0.1155, 0.7286], ["Ga", 0.0871, 0.5389, 0.9571]]}, "structure_after_r2scan": {"lattice_angstrom": [[11.547, -0.208, 0.33], [-0.208, 11.151, 0.171], [0.33, 0.171, 11.367]], "sites_fractional": [["O", 0.1541, 0.7917, 0.2555], ["O", 0.9557, 0.9125, 0.9217], ["O", 0.5653, 0.4274, 0.2581], ["O", 0.3688, 0.4413, 0.4114], ["Al", 0.5823, 0.404, 0.8226], ["O", 0.7842, 0.4605, 0.453], ["Ga", 0.5393, 0.0968, 0.805], ["O", 0.6852, 0.1836, 0.0872], ["Al", 0.4875, 0.7296, 0.0906], ["O", 0.3378, 0.681, 0.4242], ["O", 0.9901, 0.6124, 0.6308], ["O", 0.7632, 0.9073, 0.3077], ["Ga", 0.097, 0.5058, 0.6798], ["O", 0.3754, 0.3206, 0.6126], ["Ga", 0.7046, 0.6368, 0.9324], ["O", 0.2873, 0.9097, 0.9161], ["Al", 0.4639, 0.4355, 0.5309], ["Al", 0.5295, 0.8014, 0.8248], ["Al", 0.8593, 0.8618, 0.0348], ["Al", 0.0123, 0.7656, 0.5561], ["Ga", 0.551, 0.9105, 0.589], ["Ga", 0.7445, 0.076, 0.2059], ["Ga", 0.289, 0.4149, 0.0193], ["Ga", 0.4194, 0.0704, 0.2754], ["O", 0.926, 0.8338, 0.6764], ["Ga", 0.0471, 0.0836, 0.1357], ["Ga", 0.7749, 0.1249, 0.9588], ["O", 0.085, 0.1335, 0.9787], ["Al", 0.0615, 0.4722, 0.2196], ["O", 0.7159, 0.4897, 0.8622], ["O", 0.157, 0.5241, 0.3285], ["Ga", 0.5673, 0.4616, 0.0983], ["O", 0.4196, 0.5752, 0.6196], ["O", 0.9279, 0.5209, 0.9885], ["Ga", 0.3758, 0.1635, 0.555], ["O", 0.5734, 0.0265, 0.25], ["Ga", 0.8498, 0.5842, 0.1289], ["Al", 0.2954, 0.6958, 0.5805], ["O", 0.7115, 0.9357, 0.6182], ["O", 0.754, 0.6577, 0.6089], ["O", 0.4745, 0.0925, 0.9581], ["O", 0.4232, 0.2101, 0.1758], ["Ga", 0.4865, 0.6893, 0.3809], ["Ga", 0.1049, 0.9674, 0.9285], ["O", 0.1201, 0.9329, 0.0945], ["O", 0.3388, 0.7204, 0.1035], ["O", 0.9461, 0.3789, 0.2645], ["O", 0.0712, 0.9247, 0.53], ["O", 0.5119, 0.8487, 0.9828], ["O", 0.1165, 0.7079, 0.9929], ["O", 0.0748, 0.4338, 0.8296], ["Al", 0.0649, 0.7614, 0.1347], ["Ga", 0.1945, 0.679, 0.3584], ["O", 0.4351, 0.4493, 0.8205], ["O", 0.5368, 0.2561, 0.7753], ["O", 0.5635, 0.6136, 0.0237], ["O", 0.31, 0.9466, 0.3546], ["O", 0.7383, 0.4626, 0.0964], ["O", 0.9193, 0.1039, 0.6634], ["Ga", 0.3075, 0.9569, 0.7528], ["O", 0.589, 0.349, 0.4802], ["Ga", 0.6773, 0.4978, 0.3455], ["Ga", 0.2787, 0.7189, 0.9611], ["Ga", 0.9913, 0.2667, 0.6094], ["O", 0.0015, 0.613, 0.1853], ["Ga", 0.7701, 0.7983, 0.6886], ["O", 0.4424, 0.1952, 0.3902], ["O", 0.2215, 0.2927, 0.3341], ["Al", 0.2155, 0.4159, 0.4252], ["O", 0.3911, 0.4379, 0.1329], ["O", 0.5622, 0.3509, 0.9793], ["O", 0.7127, 0.2035, 0.5782], ["O", 0.929, 0.8256, 0.1687], ["O", 0.2591, 0.5495, 0.9212], ["O", 0.3179, 0.8597, 0.6146], ["O", 0.0046, 0.2063, 0.4471], ["Ga", 0.2292, 0.9365, 0.4992], ["O", 0.7769, 0.9882, 0.0602], ["Ga", 0.5337, 0.2057, 0.0567], ["Ga", 0.897, 0.2371, 0.3291], ["Ga", 0.8502, 0.7699, 0.3111], ["Ga", 0.5962, 0.6146, 0.6141], ["O", 0.5524, 0.7597, 0.6687], ["O", 0.873, 0.3791, 0.6265], ["O", 0.5712, 0.5763, 0.452], ["Al", 0.2201, 0.9386, 0.2248], ["Ga", 0.015, 0.9801, 0.6776], ["O", 0.7646, 0.6303, 0.2698], ["Al", 0.7212, 0.363, 0.5759], ["O", 0.5165, 0.0672, 0.5451], ["O", 0.1235, 0.409, 0.5532], ["Al", 0.4035, 0.9568, 0.0056], ["O", 0.1383, 0.0705, 0.2678], ["O", 0.2245, 0.6097, 0.7011], ["O", 0.6838, 0.7674, 0.8333], ["Al", 0.3517, 0.5694, 0.7791], ["Ga", 0.765, 0.0831, 0.667], ["O", 0.9257, 0.7156, 0.4389], ["Ga", 0.6099, 0.8811, 0.3038], ["O", 0.2643, 0.2953, 0.9047], ["O", 0.1357, 0.432, 0.0855], ["Ga", 0.6076, 0.1865, 0.4483], ["O", 0.7387, 0.1798, 0.3403], ["O", 0.231, 0.1066, 0.5075], ["Ga", 0.1031, 0.2654, 0.8648], ["O", 0.1421, 0.9664, 0.7666], ["Ga", 0.4062, 0.3411, 0.2801], ["O", 0.7003, 0.0812, 0.8225], ["O", 0.4907, 0.9446, 0.7604], ["O", 0.7988, 0.7138, 0.0305], ["Ga", 0.8172, 0.402, 0.9615], ["O", 0.3514, 0.9822, 0.1462], ["O", 0.3971, 0.711, 0.8361], ["Ga", 0.8712, 0.5603, 0.5438], ["Al", 0.1457, 0.1646, 0.3916], ["O", 0.6202, 0.4547, 0.666], ["O", 0.5411, 0.8318, 0.446], ["O", 0.9105, 0.1255, 0.2058], ["Ga", 0.3734, 0.2869, 0.776], ["O", 0.0984, 0.2232, 0.715], ["O", 0.8685, 0.2575, 0.9197], ["O", 0.1581, 0.7269, 0.5104], ["O", 0.5389, 0.7486, 0.233], ["O", 0.3543, 0.1173, 0.725], ["Ga", 0.0862, 0.5369, 0.96]]}, "run_times": ["r²SCAN and HSE06 on the channel's crystal in our DFT code (8 atoms): 8 s on 16 vCPUs (Intel Xeon).", "melt, quench and vibrations of the glass with PET-MAD, 6 runs (125 atoms): 1,262 to 3,240 s each on 4 vCPUs (AMD EPYC, Intel Xeon).", "r²SCAN relaxation of the glass in our DFT code, 6 runs (125 atoms): 113 to 561 s each on 16 vCPUs (AMD EPYC, Intel Xeon).", "levels of the glass in our DFT code, once with HSE06 and twice with dielectric-dependent PBE0, 6 runs (125 atoms): 274 to 1,217 s each on 16 vCPUs (AMD EPYC, Intel Xeon).", "melt and quench of the insulator on the channel with PET-MAD, 10 runs (295 atoms): 711 to 2,406 s each on 16 vCPUs (AMD EPYC, Intel Xeon).", "r²SCAN relaxation of the stack in our DFT code, 10 runs (391 atoms): 195 to 609 s each on 16 vCPUs (AMD EPYC, Intel Xeon)."]}